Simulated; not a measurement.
{"formula": "Ba2RhIrGe2", "space_group": "P-4m2", "property": "one free layer's structure and bands, and the energy to peel it off the crystal", "method": {"name": "r²SCAN+rVV10", "program": "dft", "known_error": "Layers with moments or a Hubbard U are all but untested against measurement, and in our tests of r²SCAN+rVV10 on others its exfoliation energies lay within the wide scatter of measurements for three crystals and 35% under the one measurement for a fourth, and of gapless layers only graphene has been compared, whose work function it put 0.3 eV too low."}, "notes": ["Those differ slightly, which adds to the error of any difference between the runs, and can by itself fail a check.", "The layer's values leave out spin–orbit coupling.", "The free layer keeps the order of spins that it has within the crystal, and no other was tried.", "r²SCAN can give a metal moments that the real one lacks, so the layer's may be false, and so may the bands that it has with them.", "The layer was relaxed with about 14 Å of vacuum between its images, keeping its symmetry, and wasn't tested for distortions or unstable vibrations. Its cell is converged to about 0.3% by its stress, with any steps made between relaxations in fixed cells.", "The space group and the ground state are the bulk crystal's, as are the sizes of the errors in the later notes, though their warnings about the method hold for the layer too."], "caution": "Some of these results are doubtful; see the notes after them.", "values": {"exfoliation_energy_meV_per_Å2": 39.1, "exfoliation_energy_meV_per_atom": 114, "layer_band_gap_eV": 0.0, "layer_states_at_fermi_level_per_eV_per_atom": 0.7, "layer_work_function_eV": 2.71, "layer_magnetic_order": "ferromagnetic", "layer_net_moment_μB_per_formula_unit": 1.01, "layer_thickness_between_outermost_nuclei_Å": 5.56, "layer_strain_when_freed_percent": 0.0, "layer_spacing_in_the_crystal_Å": 9.65, "shortest_contact_between_layers_Å": 4.97}, "structure": {"free_layer": {"layer_group_in_its_standard_setting": "p-4m2", "cell": {"a": 4.189, "b": 4.189, "gamma": 90.0}, "columns": ["element", "x", "y", "height_Å"], "atoms": [["Ba", 0.5, 0.0, -2.778], ["Ba", 0.0, 0.5, 2.778], ["Rh", 0.0, 0.0, 0.0], ["Ir", 0.5, 0.5, 0.0], ["Ge", 0.0, 0.5, -1.296], ["Ge", 0.5, 0.0, 1.296]], "relaxed_in": "r²SCAN+rVV10"}, "bulk_crystal": {"cell": {"a": 4.189, "c": 9.647}, "sites": [["Ba", "2g", 0, 0.5, 0.2934], ["Rh", "1a", 0, 0, 0], ["Ir", "1b", 0.5, 0.5, 0], ["Ge", "2g", 0, 0.5, 0.8669]], "relaxed_in": "r²SCAN+rVV10", "starting_structure": "a calculated one from the Open Quantum Materials Database"}}, "ground_state": {"method": "r²SCAN+rVV10", "program": "dft", "energy_above_hull_meV_per_atom": 0, "magnetic_order": "ferromagnetic", "kind_of_order_is_decided_in_this_method": false}, "notes_on_the_results": {"notes": ["The shortest contact between the crystal's layers is Ba–Ba, which may be partly a chemical bond, unlike those in the van der Waals crystals of our tests.", "The remaining notes are on the crystal's structure and ground state.", "The magnetic order is undecided, since a rougher run with opposed spins, which are slight within the atomic spheres, ended near or below parallel spins and wasn't followed up. DFT often gives a metal weak moments that the real one lacks, so this one's may not be real.", "The moments vanish in a run with spin–orbit coupling, so the magnetic order that is given may exist only without it."]}, "run_times": {"this_property": ["r²SCAN+rVV10 single point, 2 runs (6 atoms, 1,183 k-points, spin-polarised): 22 to 42 s each on 16 vCPUs (AMD EPYC).", "r²SCAN+rVV10 single point, 2 runs (6 atoms, 169 k-points, spin-polarised, cell with vacuum): 75 s to 2.0 min each on 4 vCPUs (AMD EPYC).", "r²SCAN+rVV10 relaxation in a fixed cell (6 atoms, 169 k-points, spin-polarised, cell with vacuum, 4 steps): 2.6 min on 16 vCPUs (AMD EPYC).", "r²SCAN+rVV10 single point with band energies (6 atoms, 169 k-points, bands at 96 k-points, spin-polarised, cell with vacuum): 55 s on 16 vCPUs (AMD EPYC).", "Together these used 87 vCPU-minutes."]}}